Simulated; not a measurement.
{"formula": "Zr8Sn", "space_group": "I4/mmm", "property": "surface energy and work function", "of": {"face": "(1 1 0)", "terminations": ["Zr2Sn, with 3 Zr at 2.28 Å beneath it as cut", "3 Zr, with 3 Zr at 2.32 Å beneath it as cut"]}, "method": {"name": "r²SCAN on a slab", "program": "dft", "known_error": "In our r²SCAN tests, work functions were 0.2 eV too low on average and up to 0.7 (37 faces of 16 crystals), and five elements' mean surface energies within 21% of measurement; compounds' are untested."}, "notes": ["The surface stress is rough: in our test on one face of a metal, it went from 0.8 to 1.9 N/m with the mesh and the thickness.", "The cut breaks 26.7 Zr–Zr (3.15 to 3.26 Å) and 13.4 Zr–Sn (3.14 to 3.23 Å) bonds per nm², for the two new faces together.", "The slab's two sides differ, so its energy and stress are their means, and any pair of numbers is in the order of the terminations.", "The slab is bare and stoichiometric. A learned potential (PET-OMat) chose its cut and starting positions, from which r²SCAN relaxed it, with its middle held. A reconstruction may have been missed, and no other thickness was tried.", "The values leave out spin–orbit coupling."], "structure": {"cell": {"a": 9.738, "c": 4.348}, "sites": [["Zr", "8h", 0.3351, 0.3351, 0], ["Zr", "8i", 0.332, 0, 0], ["Sn", "2a", 0, 0, 0]], "relaxed_in": "r²SCAN", "starting_structure": "a calculated one from the Alexandria database", "slab": {"atoms": 18, "thickness_A": 13.8, "surface_cell": {"a": 4.35, "b": 7.22, "gamma": 72.5}}}, "values": {"mean_surface_energy_J_per_m2": 1.52, "work_function_eV": [3.71, 3.96], "mean_tensile_surface_stress_averaged_over_directions_N_per_m": 1.7, "outer_atoms_move_out_from_slab_middle_A": [{"Zr": -0.08, "Sn": -0.01}, {"Zr": -0.1}]}, "ground_state": {"method": "r²SCAN", "program": "dft", "energy_above_hull_meV_per_atom": 33, "magnetic_order": "none"}, "run_times": {"this_property": ["The learned potential PET-OMat, first guess at the structure, which DFT may not use (9 atoms): 9 s on 4 vCPUs (AMD EPYC).", "The learned potential PET-OMat, screening and relaxations of candidate slabs, 3 runs (at most 112 atoms): from 50 s (1 face) to 4.6 min (13 faces) on 16 vCPUs (AMD EPYC), summing to 6.8 min.", "r²SCAN relaxation in a fixed cell, 6 runs (cell with vacuum): from 39 s (27 atoms, 36 k-points, 5 steps) to 4.3 min (54 atoms, 16 k-points, 8 steps) on 16 vCPUs, summing to 11 min.", "r²SCAN single point, 11 runs: from 15 s (9 atoms, 1,088 k-points) to 5.0 min (54 atoms, 36 k-points, cell with vacuum) on 16 vCPUs, summing to 21 min.", "Together these used 10 vCPU-hours.", "These runs were for 6 cuts of its faces together."]}}